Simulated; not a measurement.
{"formula": "C3H7N4Cl", "space_group": "C2/c", "property": "spin–orbit splittings at the band edges", "method": {"name": "r²SCAN with spin–orbit coupling", "program": "dft", "known_error": "In our tests on 11 semiconductors with no atom heavier than tellurium, r²SCAN's split-off energies were typically 5% under the measured ones (in Carrier and Wei, arXiv:cond-mat/0403409), while its gaps are usually too narrow, and its spin splittings have had only one test against measurement (Sakano et al., arXiv:1205.3005)."}, "notes": ["The bands, and so the gap, were made self-consistent with spin–orbit coupling, with no atom moved.", "The crystal has an inversion, which with time reversal keeps every level twofold, so no band's spins are split.", "Coordinates of k are in the reciprocal axes of the conventional cell.", "The remaining notes are on the crystal's structure and ground state.", "In a crystal of molecules, the gap in r²SCAN+rVV10 was typically 35 to 45% narrower than by G₀W₀ in our tests."], "structure": {"cell": {"a": 4.573, "b": 16.177, "c": 7.646, "beta": 97.59}, "sites": [["C", "4e", 0, 0.1474, 0.25], ["C", "8f", 0.12, 0.0168, 0.3132], ["H", "4e", 0, 0.2139, 0.25], ["H", "8f", -0.007, 0.3242, 0.5695], ["H", "8f", 0.1759, 0.3587, 0.4138], ["H", "8f", 0.2472, 0.0327, 0.8808], ["N", "8f", 0.0801, 0.3768, 0.5221], ["N", "8f", 0.1875, 0.0982, 0.3505], ["Cl", "4e", 0, 0.7993, 0.25]], "relaxed_in": "r²SCAN+rVV10", "starting_structure": "a measured one from the Crystallography Open Database"}, "values": {"r²SCAN_gap_without_the_coupling_eV": 4.47, "r²SCAN_gap_with_the_coupling_eV": 4.47, "valence_top_at": "zone-boundary point k = (0, 1, 0)", "conduction_bottom_at": "near k = (0.49, 0.07, −0.42)", "valence_spin_splitting_meV": 0, "valence_spin_splitting_coefficient_α_eV_Å": 0, "conduction_spin_splitting_meV": 0, "conduction_spin_splitting_coefficient_α_eV_Å": 0}, "ground_state": {"method": "r²SCAN+rVV10", "program": "dft", "energy_above_hull_meV_per_atom": 298, "magnetic_order": "none"}, "notes_on_the_results": {"notes": ["Without the coupling, neither edge is a threefold level that lies clear of the other bands, so no split-off energy is given."]}, "run_times": {"this_property": ["r²SCAN single point (30 atoms, 45 k-points): 12 s on 4 vCPUs (AMD EPYC).", "r²SCAN single point (30 atoms, 135 k-points): 9 s on 16 vCPUs (AMD EPYC).", "r²SCAN single point with band energies, 3 runs (30 atoms, 45 k-points): from 8 s (bands at 47 k-points) to 13 s (bands at 102 k-points) on 16 vCPUs (AMD EPYC), summing to 29 s.", "r²SCAN+SOC single point with band energies (30 atoms, 45 k-points, with a search for the band edges over many further k-points): 13 s on 16 vCPUs (AMD EPYC).", "Together these used 14 vCPU-minutes."]}}